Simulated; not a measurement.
{"formula": "ZrO2", "space_group": "P2_1/c", "property": "a dopant's or impurity's charge states, levels and formation energy", "of": {"defect": "B on Zr's site"}, "series": ["Guests on Zr's site in ZrO2 (P2_1/c)", "B on Zr's site in different crystals"], "results": {"r²SCAN": {"method": {"name": "r²SCAN supercell at one k-point, searched from several starting structures in PBEsol, corrected for its size, and set against HSE06's band edges, with the energies of the states that are stable or nearly so from a larger supercell of 144 atoms", "program": "VASP 6.6.1 for the supercells and the alignment of the band edges, and our DFT code for the host's permittivities, gap in HSE06 and competing phases, with our own scripts for the search, the relaxations and the size correction", "known_error": "As it's run here, 23 levels of single acceptors were 0.20 eV from measured ones on average, or 48% of their mean depth, and mostly too deep. It gave no value for 1 more, which may be the harder ones. The tests of the method as it's run here weren't blind: the calculation, and our rules for which values count, were refined after results on those cases had been seen, though nothing was fitted to them. With earlier builds and no larger supercell, a blind test missed our pass mark on 15 acceptors, whose depths were 0.20 eV from measured ones on average (75% of the mean depth), and mostly too large. Formation energies were checked only for 8 interstitial 3d metals in Si, and were 0.43 eV (16%) from measured ones on average, and mostly too low.", "formation_energies": "They are VASP's, all lowered by 0.05 eV, which is our DFT code's difference from it on single points at a charge of −1, each with its own elements. That is because VASP's PAW files here are lighter."}, "values": {"host_band_gap_in_HSE06_eV": 5.21, "stable_charges": null, "transition_levels": [{"charges": "+2/+1", "above_valence_band_eV": null, "below_conduction_band_eV": null}, {"charges": "+1/-1", "above_valence_band_eV": null, "below_conduction_band_eV": null}], "formation_energy_with_fermi_level_at_valence_band_top_eV": {"+2": 4.99, "+1": null, "-1": 8.23}, "formation_energy_with_fermi_level_in_mid_gap_eV": 5.62, "growth_for_these_energies": {"chemical_potentials_from_elements_at_0_K_eV": {"B": 0.0, "Zr": 0.0}}, "unpaired_electrons": {"+2": 1, "+1": 0, "-1": 0}}, "bader_charges": {"method": "Bader's partition of r²SCAN's density in our DFT code, on VASP's structures and spins, in units of e. They are usually much smaller than formal charges.", "by_the_cell's_charge": {"+2": {"guest": 2.42, "atom_that_it_replaces": 2.69, "nearest_neighbours": [{"element": "O", "count": 3, "mean_charge": -1.53, "in_the_perfect_crystal": -1.35}]}, "−1": {"guest": 2.42, "atom_that_it_replaces": 2.69, "nearest_neighbours": [{"element": "O", "count": 3, "mean_charge": -1.52, "in_the_perfect_crystal": -1.32}]}}}, "second_code": {"method": "Our DFT code repeated the stable states in r²SCAN as single points on VASP's structures and spins, with its own PAW files and its own energies of the elements. It then searched each for a lower electronic state, with the spin free and the atoms held. The structures, the band edges, any change in a larger supercell and any hydrogen-like estimate are taken from the first calculation, so those aren't checked.", "formation_energy_from_the_elements_in_mid_gap": {"VASP_eV": 5.67, "dft_eV": 5.62, "difference_as_percent": -0.9}, "search_by_charge": {"+2": "It found no state more than 0.05 eV lower.", "−1": "It found no state more than 0.05 eV lower."}}}, "HSE06": {"method": {"name": "HSE06 supercell at one k-point, with the atoms relaxed from where r²SCAN left them after a search in PBEsol, and corrected for its size, with r²SCAN's changes of energy in a larger supercell of 144 atoms", "program": "Our DFT code, after the semilocal runs in VASP 6.6.1, with our own scripts for the search, the relaxations and the size correction", "known_error": "As it's run here, 22 levels of single acceptors were 0.12 eV from measured ones on average, or 29% of their mean depth. It gave no value for 2 more, which may be the harder ones. The tests of the method as it's run here weren't blind: the calculation, and our rules for which values count, were refined after results on those cases had been seen, though nothing was fitted to them."}, "values": {"host_band_gap_eV": 5.29, "stable_charges": null, "transition_levels": [{"charges": "+3/+2", "above_valence_band_eV": 0.38, "below_conduction_band_eV": 4.91}, {"charges": "+2/-1", "above_valence_band_eV": null, "below_conduction_band_eV": null}]}}, "DD-RSH-CAM": {"method": {"name": "DD-RSH-CAM supercell at one k-point, with the atoms relaxed from where r²SCAN left them after a search in PBEsol, and corrected for its size, with r²SCAN's changes of energy in a larger supercell of 144 atoms", "program": "Our DFT code, after the semilocal runs in VASP 6.6.1, with our own scripts for the search, the relaxations and the size correction", "known_error": "As it's run here, 20 levels of single acceptors were 0.53 eV from measured ones on average, or 122% of their mean depth, and mostly too deep. We count that as a miss. It gave no value for 4 more, which may be the harder ones. The tests of the method as it's run here weren't blind: the calculation, and our rules for which values count, were refined after results on those cases had been seen, though nothing was fitted to them."}, "values": {"host_band_gap_eV": 6.33, "stable_charges": null, "transition_levels": [{"charges": "+3/+2", "above_valence_band_eV": 1.18, "below_conduction_band_eV": 5.15}, {"charges": "+2/-1", "above_valence_band_eV": null, "below_conduction_band_eV": null}]}}}, "formation_energy_from_the_elements_in_mid_gap": {"about": "The guest comes from its element at 0 K, and any atom that it replaces returns to its own, so no compound limits their chemical potentials. The Fermi level is in the middle of HSE06's gap, and each method has its own lowest charge there. The elements have r²SCAN's structures and magnetic orders in each method, but for weak moments and moves worth under 0.05 eV, and any change that r²SCAN found in a larger supercell is added in each. Unless it's noted otherwise, the r²SCAN and rev-vdW-DF2 values are VASP's, shifted by our DFT code's difference from it on single points in r²SCAN. The HSE06 value comes from the same code and supercells as its levels, with no dispersion forces. The rev-vdW-DF2 value comes from single points in VASP on r²SCAN's structures and spins, at each charge within 0.5 eV of the lowest in r²SCAN. HSE06's and rev-vdW-DF2's formation energies haven't been checked against measurements. HSE06's value rests on elemental Zr, and a hybrid is poorly suited to a metal with partly filled d bands.", "r²SCAN": {"program": "VASP, shifted towards our DFT code", "charge": -1, "energy_eV": 5.62}, "HSE06": {"program": "our DFT code", "charge": -1, "energy_eV": 5.4, "by_charge_with_fermi_level_at_valence_band_top_eV": {"−1": 8.05}}, "rev-vdW-DF2": {"program": "VASP, shifted towards our DFT code", "charge": -1, "energy_eV": 5.28}, "agreement": {"on_the_sign": "they agree", "spread_eV": 0.34, "spread_as_percent_of_the_mean_size": 6}}, "explaining_quantities": {"about": "These are for the first supercell, and the charges that came out stable, except those whose energy is only an estimate. Each functional relaxes from the last one's structure, and stops once it's predicted to gain under 8 meV more (16 in r²SCAN, after its first step), so distances may be a few hundredths of an Å off its own minimum, or still the last one's. One k-point can split bonds that should be equal, by as much as 6% for a soft centre in a narrow gap, and so a splitting of that size doesn't show a real distortion. A guest's move off its site may be false too. Orbitals are Kohn–Sham ones at the supercell's one k-point, which misses the band edges, and count from that functional's own valence-band top with no correction for the cell's charge, so they aren't transition levels. The nearest atoms needn't all be bonded.", "host_band_edges_on_r²SCAN's_structure_with_the_mean_potentials_aligned": {"r²SCAN": {"valence_band_top_eV": 0.0, "conduction_band_bottom_eV": 4.15}, "HSE06": {"valence_band_top_eV": -0.7, "conduction_band_bottom_eV": 4.51}}, "host_static_permittivity_in_r²SCAN_principal_values": [16.5, 21.0, 22.8], "r²SCAN": {"moments_and_shares": "within VASP's atomic spheres", "nearest_atoms_of_the_replaced_atom_Å": {"O": [2.06, 2.07, 2.15, 2.16, 2.17, 2.26, 2.26]}, "by_charge": {"+2": {"is_settled": false, "nearest_atoms_Å": {"O": [1.37, 1.42, 2.74, 3.02, 3.12], "Zr": [2.75]}, "guest_off_its_site_Å": 1.35, "largest_move_of_a_host_atom_Å": 0.94, "the_cell's_moment_μB": 1, "moment_on_the_guest_μB": 0.0, "highest_filled_orbital": {"eV": -0.02, "percent_on_the_guest": 0}, "lowest_empty_orbital": {"eV": 1.36, "percent_on_the_guest": 0}}, "-1": {"is_settled": false, "no_atom_moved_in_this_functional": true, "nearest_atoms_Å": {"O": [1.37, 1.38, 1.41, 2.61, 3.17], "Zr": [2.56, 2.96]}, "guest_off_its_site_Å": 1.3, "largest_move_of_a_host_atom_Å": 0.34, "the_cell's_moment_μB": 0, "highest_filled_orbital": {"eV": -0.01, "percent_on_the_guest": 0}, "lowest_empty_orbital": {"eV": 4.36, "percent_on_the_guest": 0}}}}, "HSE06": {"moments_and_shares": "Hirshfeld's and Voronoi's, in our DFT code", "nearest_atoms_of_the_replaced_atom_Å": {"O": [2.06, 2.06, 2.15, 2.15, 2.17, 2.26, 2.27]}, "by_charge": {"+3": {"is_settled": false, "nearest_atoms_Å": {"O": [1.37, 1.39, 2.74, 2.91, 2.97], "Zr": [2.74]}, "guest_off_its_site_Å": 1.39, "largest_move_of_a_host_atom_Å": 0.96, "the_cell's_moment_μB": 2, "moment_on_the_guest_μB": 0.0, "highest_filled_orbital": {"eV": -0.03, "percent_on_the_guest": 0}, "lowest_empty_orbital": {"eV": 1.81, "percent_on_the_guest": 0}}, "+2": {"is_settled": false, "nearest_atoms_Å": {"O": [1.36, 1.39, 1.41, 2.75, 3.01, 3.12], "Zr": [2.74]}, "guest_off_its_site_Å": 1.38, "largest_move_of_a_host_atom_Å": 1.0, "the_cell's_moment_μB": 1, "moment_on_the_guest_μB": 0.0, "highest_filled_orbital": {"eV": -0.03, "percent_on_the_guest": 0}, "lowest_empty_orbital": {"eV": 3.05, "percent_on_the_guest": 0}}, "-1": {"is_settled": false, "nearest_atoms_Å": {"O": [1.37, 1.38, 2.62, 3.17], "Zr": [2.56, 2.96]}, "guest_off_its_site_Å": 1.29, "largest_move_of_a_host_atom_Å": 0.34, "the_cell's_moment_μB": 0, "highest_filled_orbital": {"eV": -0.04, "percent_on_the_guest": 0}, "lowest_empty_orbital": {"eV": 5.49, "percent_on_the_guest": 0}}}}, "DD-RSH-CAM": {"moments_and_shares": "Hirshfeld's and Voronoi's, in our DFT code", "nearest_atoms_of_the_replaced_atom_Å": {"O": [2.05, 2.07, 2.14, 2.14, 2.16, 2.27, 2.29]}, "by_charge": {"+3": {"is_settled": false, "nearest_atoms_Å": {"O": [1.35, 1.38, 2.75, 2.93, 2.94], "Zr": [2.73]}, "guest_off_its_site_Å": 1.43, "largest_move_of_a_host_atom_Å": 0.91, "the_cell's_moment_μB": 2, "moment_on_the_guest_μB": 0.0, "highest_filled_orbital": {"eV": -0.01, "percent_on_the_guest": 0}, "lowest_empty_orbital": {"eV": 3.36, "percent_on_the_guest": 0}}, "+2": {"is_settled": false, "nearest_atoms_Å": {"O": [1.35, 1.38, 1.41, 2.78, 3.04], "Zr": [2.74, 3.1]}, "guest_off_its_site_Å": 1.42, "largest_move_of_a_host_atom_Å": 1.08, "the_cell's_moment_μB": 1, "moment_on_the_guest_μB": 0.0, "highest_filled_orbital": {"eV": -0.03, "percent_on_the_guest": 0}, "lowest_empty_orbital": {"eV": 4.58, "percent_on_the_guest": 0}}, "-1": {"is_settled": false, "nearest_atoms_Å": {"O": [1.36, 1.38, 1.38, 2.62, 3.17], "Zr": [2.55, 2.94]}, "guest_off_its_site_Å": 1.32, "largest_move_of_a_host_atom_Å": 0.34, "the_cell's_moment_μB": 0, "highest_filled_orbital": {"eV": -0.04, "percent_on_the_guest": 0}, "lowest_empty_orbital": {"eV": 6.53, "percent_on_the_guest": 0}}}}}, "structure": {"host": {"relaxed_in": "r²SCAN", "relaxed_by": "our DFT code", "cell": {"a": 5.153, "b": 5.225, "c": 5.33, "beta": 99.41}, "sites": [["Zr", "4e", 0.2239, 0.0421, 0.2903], ["O", "4e", 0.0504, 0.7427, 0.5221], ["O", "4e", 0.4311, 0.167, 0.6554]], "starting_structure": "a measured one from the Crystallography Open Database"}, "defect_in_r²SCAN": {"supercell_vectors_Å": [[6.014, -5.225, -5.27], [6.014, 5.225, -5.27], [3.43, 0.0, 10.51]], "the_16_nearest_atoms_from_the_guest_by_charge_Å": {"+2, not settled": [["O", 1.34, 0.17, 0.25], ["O", -0.57, -0.2, -1.26], ["O", -0.94, -0.21, 1.04], ["O", 1.09, -2.39, -0.78], ["Zr", -2.37, -1.31, -0.49], ["O", 0.93, 2.5, 1.42], ["O", 0.94, 2.97, 0.15], ["Zr", 2.79, -1.32, -0.49], ["O", 1.15, -0.47, 2.9], ["Zr", -0.49, -1.75, 2.59], ["O", 2.07, -0.64, -2.38], ["Zr", 0.35, -1.73, -2.71], ["O", -1.8, 2.54, 1.12], ["O", -1.2, 2.51, -1.82], ["O", -1.67, -2.73, 0.95], ["Zr", 2.42, 0.91, 2.14]], "-1, not settled": [["O", 0.03, 0.98, -0.96], ["O", 0.61, -1.24, -0.09], ["O", -0.32, 0.34, 1.33], ["Zr", 1.37, -0.87, 1.98], ["O", 2.41, 0.74, 0.67], ["Zr", 1.77, 2.26, -0.73], ["O", -2.95, 0.8, 0.87], ["O", -2.44, 0.75, -2.08], ["Zr", -1.69, 1.74, 2.3], ["O", -1.94, -2.01, -1.84], ["O", -2.44, -2.09, 1.0], ["O", 0.09, -2.31, 2.59], ["Zr", -0.81, 1.72, -2.92], ["O", 2.82, 0.64, -1.96], ["Zr", 1.7, -3.02, -0.74], ["O", 2.82, -1.97, 0.92]]}}}, "notes": {"on all the methods": ["Charges from +3 to −1 were calculated, in a supercell of 72 atoms whose images lie 9.6 Å apart. There, at one mean-value k-point, away from Γ, VASP relaxed 125 defect structures with PBEsol, and then, with r²SCAN, the best at each charge that the defect held. A relaxation stops, often at its first step in the second functional, once it is predicted to gain under 4 meV more in the first or 8 meV in the second (16 after its first step), and that gain is counted. One that runs out of steps may have up to 50 meV left. The size correction (after Kumagai and Oba) uses a static permittivity of 17 to 23 by axis. Of the structures in PBEsol, 48 began from random distortions, at charges of +3, +2, +1 and −1, and 20 of these came to no usable end. Where PBEsol left other forms near the best there, the lowest few were relaxed in r²SCAN too. Last, eleven in PBEsol began from the best structure of a nearby charge, which led to a lower state at a charge of +2, +1 and 0. That stage, with its finds carried to nearby charges, lowered the first supercell's own state by 0.74 eV at +2, 0.21 eV at +1 and 2.01 eV at 0.", "Only the nearest neighbours are listed, so longer bonds may be left out.", "Every value leaves out spin–orbit coupling, which in r²SCAN hardly changes the host's gap.", "The host was relaxed with its symmetry kept. On a coarser k-mesh that both codes took, VASP's gap with the supercell's PAW files differs from our DFT code's in HSE06 by +0.003 eV (+0.1%), and in DD-RSH-CAM by +0.014 eV (+0.2%).", "DD-RSH-CAM's share of exact exchange comes from the electronic permittivity in r²SCAN, and wasn't made self-consistent. Fitted to the screening in the random-phase approximation on r²SCAN's bands, its inverse range is 1.47 Å⁻¹.", "The search can still miss a lower structure. In 91 settled defects of a random sample, twelve further random starting structures at each charge that they held lowered the least energy at some Fermi level by over 0.1 eV in 11, in r²SCAN's first supercell. The median of those falls was 0.4 eV (17% of the gap), and the largest 1.9 eV. Counting unstable charges too, 27 of 424 states fell by over 0.1 eV. This record's values include no such further random structures.", "At a charge of +1, the search's last stage replaced its earlier state, for a gain of under 0.5 eV. That earlier state could still be the lower in a larger supercell or a hybrid.", "To scale any error here, 0.1 eV is 1.9% of this crystal's gap in HSE06. The tests and other runs of ours that the methods' notes cite mostly used earlier builds of the programs."], "on r²SCAN": ["Aligned by the mean electrostatic potential, HSE06's valence-band top lies 0.70 eV below r²SCAN's, and its conduction-band bottom 0.36 eV above r²SCAN's, whose gap is 4.15 eV with the supercell's settings. Unless it is said below, a deep level stays put while those edges move, so its depth changes by that edge's shift.", "With r²SCAN, VASP also relaxed the states that are stable or nearly so in a larger supercell, of 144 atoms whose images lie 12.5 Å apart, and corrected them likewise. That changed their energies by +0.14 eV at +2, +0.08 eV at +1, +0.03 eV at 0, +0.03 eV at 0 with the hole trapped and +0.07 eV at −1. The results include those changes, while the structures and the relaxation that follows a capture are the first cell's. Any other charge takes the change of the nearest one that was repeated without a trapped carrier. Counting from the valence-band top, the first cell alone gave (+2/−1) at 1.10 eV. Not all of that is settled.", "At a charge of −1, it has 3 O at 1.37 to 1.41 Å, where Zr had 7 O at 2.05 to 2.27 Å (of which 4 O are now 3.17 to 3.36 Å away), and lies 1.3 Å off the site. At a charge of +2, with one unpaired electron and 84% of the atoms' spin on two O, it has 3 O at 1.37 to 1.42 Å, where Zr had 7 O at 2.05 to 2.27 Å (of which 4 O are now 3.02 to 3.33 Å away), and lies 1.3 Å off the site, and 2 O atoms have moved 0.7 to 0.9 Å off their sites, and two O have formed a bond of 1.35 Å.", "The following capture's numbers are only for information, and aren't settled, since one of its two states is never stable. At a charge of 0 the defect can capture an electron from the conduction-band bottom, which frees 4.16 eV. The atoms then move, by 2.3 amu^½ Å in mass-weighted distance, and give 1.22 eV to phonons, so the emission peaks at 2.94 eV. Of that relaxation, 0.28 eV is the correction for the cell's size, mostly for the ions' polarisation beyond it. The motion and its forces are only those within the cell. By the forces that set off that motion, the phonons' mean energy is 61 meV, and so the Huang–Rhys factor is 20. That makes the band 0.64 eV wide at half its height in the cold, and 0.71 eV at 300 K. The two states' parabolas cross 1.8 eV up, which is the classical barrier to capture without light. Any error in HSE06's gap passes into these energies. This capture is at the level (0/−1), 1.05 eV above the valence-band top and 4.16 eV below the conduction-band bottom. That isn't among the levels above, since the state at a charge of 0 misses being stable by 0.03 eV where it comes nearest. In that state the hole traps itself. It is shared by two O, which close from 2.48 to 2.23 Å and hold 56% and 27% of its orbital.", "These further numbers aren't settled. A state at a charge of +3 isn't counted, since this method can't put a further, loosely held hole on the same footing as the trapped first one. If it is counted, then by r²SCAN's own states, at +3, +2, +1, 0 and −1, without the trapped one, (+3/+2) lies 0.38 eV above the valence-band top.", "The closed shell at a charge of +1 came out unstable beside a stable open one, from whose structure it may not have been started. So a lower form or spin of it may have been missed, and its energy and levels aren't settled.", "These numbers aren't settled, and are only for information. The charges that came out stable are +2 and −1. With the Fermi level at the valence-band top, the formation energy came out at 6.41 eV at a charge of +1. Counted from the valence-band top, the runs put the level (+2/−1) at 1.08 eV.", "With the Fermi level at the valence-band top, the formation energy is 7.18 eV at a charge of 0. By these runs that charge is never stable.", "Its structure at a charge of +1 isn't described here, and may differ by bonds that are broken or made. HSE06 often makes so wide a gap too narrow, by a few tenths of an eV or, in the widest, by over 2 eV, so levels may lie further from one edge or both than is given, and one just inside the true gap may be missed. The edges' error also passes into the formation energies of charged states, and of those with a shallow or localised carrier.", "At a charge of +2, some of the holes are in a bond between the host's own O atoms. In r²SCAN the lowest such bond that we found in the perfect crystal, calculated likewise, has its own level (+2/0) 0.51 eV above the valence-band top.", "The formation energies count from the elements at 0 K, and not from a real growth, since a compound that limits that is held out so that predictions can be checked on it. So they don't tell how readily the defect forms, and may be below zero.", "Between the charges +2 and −1 this B's Bader charge changes by only 0.01 e, so the carriers that make that difference probably lie mostly on the host's atoms."], "on HSE06": ["Our DFT code then relaxed the perfect cell and six of the defect's structures in HSE06, on the same lattice. The perfect cell's atoms moved by up to 0.01 Å, which gained 0.04 eV, and the defect's structures were given the same moves beforehand. The valence-band top and the gap of 5.29 eV are HSE06's by our DFT code for the crystal's own cell, whose atoms were relaxed likewise, but on a k-mesh and with its symmetry kept. That widened the gap by 0.08 eV.", "The study in r²SCAN has these doubts. The closed shell at a charge of +1 came out unstable beside a stable open one, from whose structure it may not have been started. So a lower form or spin of it may have been missed, and its energy and levels aren't settled. The hybrid started only from its structures, so a level beside a charge of +1 isn't settled here either.", "At each structure's end our DFT code searched for a lower electronic state, with the net spin free. The atoms were held in that search, so it can miss a state that is lower only once they have moved. For the states that count it found none more than 0.03 eV lower.", "With r²SCAN, VASP also relaxed the states that are stable or nearly so in a larger supercell, of 144 atoms whose images lie 12.5 Å apart, and corrected them likewise. That changed their energies by +0.14 eV at +2, +0.08 eV at +1, +0.03 eV at 0 and +0.07 eV at −1. HSE06 wasn't run in that cell, and its energies at those charges are given the same changes. Any other charge takes the change of the nearest one that was repeated without a trapped carrier. Where its own hole is spread and not trapped, that state takes the change of the one without it.", "As the Fermi level rises through the gap, the defect's charge seems to go from +3 to +2, then −1. (+3/+2) lies 0.38 eV above the valence-band top and 4.91 eV below the conduction-band bottom. (+2/−1) isn't settled, and came out 1.18 eV above the valence-band top and 4.11 eV below the conduction-band bottom. It takes more than one electron at once (negative U), and there the charge +1 lies 0.39 eV higher and 0 lies 0.27 eV higher.", "Counting from the valence-band top, the study from r²SCAN's energies, in HSE06's gap of 5.21 eV on r²SCAN's structure, has (+2/−1) at 1.08 eV. Not all of that study's levels are settled.", "At a charge of −1, it has 3 O at 1.38 Å, where Zr had 7 O at 2.05 to 2.27 Å (of which 4 O are now 3.17 to 3.38 Å away), and lies 1.3 Å off the site. At a charge of +2, with one unpaired electron and 91% of the atoms' spin on two O, it has 3 O at 1.36 to 1.41 Å, where Zr had 7 O at 2.05 to 2.27 Å (of which 4 O are now 3.01 to 3.38 Å away), and lies 1.4 Å off the site, and one O atom has moved 1.0 Å off its site, and two O have formed a bond of 1.30 Å. At a charge of +3, with two unpaired electrons and 88% of the atoms' spin on two O, it has 3 O at 1.37 to 1.40 Å, where Zr had 7 O at 2.05 to 2.27 Å (of which 4 O are now 2.91 to 3.39 Å away), and lies 1.4 Å off the site, and 2 O atoms have moved 0.7 to 1.0 Å off their sites, and two O have formed a bond of 1.19 Å.", "The defect's own relaxation in HSE06 gained 0.39 eV at +3, 0.09 eV at +2, 0.03 eV at +1, 0.03 eV at 0 and 0.02 eV at −1.", "The following capture's numbers are only for information, and aren't settled, since one of its two states isn't counted as stable. At a charge of 0 the defect can capture an electron from the conduction-band bottom, which frees 4.38 eV. Of that relaxation, 0.30 eV is the correction for the cell's size, mostly for the ions' polarisation beyond it. The motion and its forces are only those within the cell. By the forces that set off that motion, the phonons' mean energy is 62 meV, and so the Huang–Rhys factor is 24. That makes the band 0.71 eV wide at half its height in the cold, and 0.78 eV at 300 K. The two states' parabolas cross 1.4 eV up, which is the classical barrier to capture without light. Any error in HSE06's gap passes into these energies. This capture is at the level (0/−1), 0.91 eV above the valence-band top and 4.38 eV below the conduction-band bottom. That isn't among the levels above, since the state at a charge of 0 misses being stable by 0.27 eV where it comes nearest. In that state, with one unpaired electron and 91% of the atoms' spin on two O, it has 3 O at 1.38 Å, where Zr had 7 O at 2.05 to 2.27 Å (of which 4 O are now 3.15 to 3.43 Å away), and lies 1.3 Å off the site.", "HSE06 often makes so wide a gap too narrow, by a few tenths of an eV or, in the widest, by over 2 eV, so levels may lie further from one edge or both than is given, and one just inside the true gap may be missed.", "The search can miss holes that are trapped on separate anions, and the hybrid was given a further start for them only where its notes say so, on one choice of atoms. So a state with several holes may lie lower than any here, by some tenths of an eV or more, which would move or add levels on the valence band's side.", "At a charge of +3 or +2, some of the holes are in a bond between the host's own O atoms. In HSE06 the lowest such bond that we found in the perfect crystal, calculated likewise, has its own level (+2/0) 0.67 eV above the valence-band top."], "on DD-RSH-CAM": ["Our DFT code then relaxed the perfect cell and six of the defect's structures in DD-RSH-CAM, on the same lattice. The perfect cell's atoms moved by up to 0.06 Å, which gained 0.17 eV, and the defect's structures were given the same moves beforehand. The valence-band top and the gap of 6.33 eV are DD-RSH-CAM's by our DFT code for the crystal's own cell, whose atoms were relaxed likewise, but on a k-mesh and with its symmetry kept. That widened the gap by 0.17 eV. DD-RSH-CAM's share of exact exchange falls from 100% at short range to 21% at long range, which is the inverse of the crystal's electronic permittivity, and is half way between at 0.3 Å. Where a band edge is made of d levels whose shell isn't full, DD-RSH-CAM's gap can be far too wide: by 1 to 3 eV in the monoxides from MnO to NiO (Liu et al., 2020, J. Phys.: Condens. Matter 32, 015502). In our tests it is 0.7 eV too wide in TiO₂, whose shell is empty, and in LiCoO₂, whose cobalt has no moment, it is 6.5 eV where HSE06 gives 4.2.", "The study in r²SCAN has these doubts. The closed shell at a charge of +1 came out unstable beside a stable open one, from whose structure it may not have been started. So a lower form or spin of it may have been missed, and its energy and levels aren't settled. The hybrid started only from its structures, so a level beside a charge of +1 isn't settled here either.", "At each structure's end our DFT code searched for a lower electronic state, with the net spin free. The atoms were held in that search, so it can miss a state that is lower only once they have moved. For the states that count it found none more than 0.03 eV lower.", "With r²SCAN, VASP also relaxed the states that are stable or nearly so in a larger supercell, of 144 atoms whose images lie 12.5 Å apart, and corrected them likewise. That changed their energies by +0.14 eV at +2, +0.08 eV at +1, +0.03 eV at 0 and +0.07 eV at −1. DD-RSH-CAM wasn't run in that cell, and its energies at those charges are given the same changes. Any other charge takes the change of the nearest one that was repeated without a trapped carrier. Where its own hole is spread and not trapped, that state takes the change of the one without it.", "As the Fermi level rises through the gap, the defect's charge seems to go from +3 to +2, then −1. (+3/+2) lies 1.18 eV above the valence-band top and 5.15 eV below the conduction-band bottom. (+2/−1) isn't settled, and came out 1.89 eV above the valence-band top and 4.44 eV below the conduction-band bottom. It takes more than one electron at once (negative U), and there the charge +1 lies 0.49 eV higher and 0 lies 0.14 eV higher.", "Counting from the valence-band top, the study from r²SCAN's energies, in HSE06's gap of 5.2 eV, has (+2/−1) at 1.08 eV. That puts (+2/−1) 4.13 eV below HSE06's conduction-band bottom. Not all of that study's levels are settled.", "At a charge of −1, it has 3 O at 1.37 Å, where Zr had 7 O at 2.05 to 2.30 Å (of which 4 O are now 3.17 to 3.45 Å away), and lies 1.3 Å off the site. At a charge of +2, with one unpaired electron and 93% of the atoms' spin on two O, it has 3 O at 1.35 to 1.41 Å, where Zr had 7 O at 2.05 to 2.30 Å (of which 4 O are now 3.04 to 3.42 Å away), and lies 1.4 Å off the site, and one O atom has moved 1.1 Å off its site, and two O have formed a bond of 1.28 Å. At a charge of +3, with two unpaired electrons and 93% of the atoms' spin on two O, it has 3 O at 1.35 to 1.40 Å, where Zr had 7 O at 2.05 to 2.30 Å (of which 4 O are now 2.93 to 3.43 Å away), and lies 1.4 Å off the site, and 2 O atoms have moved 0.8 to 0.9 Å off their sites, and two O have formed a bond of 1.17 Å.", "The defect's own relaxation in DD-RSH-CAM gained 0.71 eV at +3, 0.23 eV at +2, 0.14 eV at +1, 0.11 eV at 0 and 0.08 eV at −1.", "The following capture's numbers are only for information, and aren't settled, since one of its two states isn't counted as stable. At a charge of 0 the defect can capture an electron from the conduction-band bottom, which frees 4.58 eV. The atoms then move, by 2.5 amu^½ Å in mass-weighted distance, and give 1.50 eV to phonons, so the emission peaks at 3.08 eV. Of that relaxation, 0.31 eV is the correction for the cell's size, mostly for the ions' polarisation beyond it. The motion and its forces are only those within the cell. By the forces that set off that motion, the phonons' mean energy is 61 meV, and so the Huang–Rhys factor is 25. That makes the band 0.71 eV wide at half its height in the cold, and 0.78 eV at 300 K. The two states' parabolas cross 1.6 eV up, which is the classical barrier to capture without light. Any error in DD-RSH-CAM's gap passes into these energies. This capture is at the level (0/−1), 1.75 eV above the valence-band top and 4.58 eV below the conduction-band bottom. That isn't among the levels above, since the state at a charge of 0 misses being stable by 0.14 eV where it comes nearest. In that state, with one unpaired electron and 73% of the atoms' spin on one O, it has 3 O at 1.37 Å, where Zr had 7 O at 2.05 to 2.30 Å (of which 4 O are now 3.16 to 3.47 Å away), and lies 1.3 Å off the site.", "The search can miss holes that are trapped on separate anions, and the hybrid was given a further start for them only where its notes say so, on one choice of atoms. So a state with several holes may lie lower than any here, by some tenths of an eV or more, which would move or add levels on the valence band's side.", "At a charge of +3 or +2, some of the holes are in a bond between the host's own O atoms. In DD-RSH-CAM the lowest such bond that we found in the perfect crystal, calculated likewise, has its own level (+2/0) 1.36 eV above the valence-band top."]}, "run_times": ["HSE06 single point, with a search for lower states, in our DFT code (72 atoms): 25 s on one H200.", "HSE06 relaxation, with a search for lower states, in our DFT code (72 atoms): 11 s on one H200.", "HSE06 band edges of the host in our DFT code (12 atoms): 12 s on 16 vCPUs (AMD EPYC).", "HSE06 relaxation of the host's own cell in our DFT code (12 atoms): 41 s on 8 vCPUs (AMD EPYC).", "HSE06 band edges of the host in our DFT code (12 atoms): 31 s on 8 vCPUs (Intel Xeon).", "HSE06 relaxation, with a search for lower states, in our DFT code, 6 runs (72 atoms): 916 to 1,723 s each on 8 vCPUs (AMD EPYC, Intel Xeon).", "DD-RSH-CAM single point, with a search for lower states, in our DFT code (72 atoms): 23 s on one H200.", "DD-RSH-CAM relaxation, with a search for lower states, in our DFT code (72 atoms): 28 s on one H200.", "DD-RSH-CAM band edges of the host in our DFT code (12 atoms): 20 s on 16 vCPUs (AMD EPYC).", "DD-RSH-CAM relaxation of the host's own cell in our DFT code (12 atoms): 230 s on 8 vCPUs (Intel Xeon).", "DD-RSH-CAM band edges of the host in our DFT code (12 atoms): 51 s on 8 vCPUs (AMD EPYC).", "DD-RSH-CAM relaxation, with a search for lower states, in our DFT code, 6 runs (72 atoms): 1,050 to 4,514 s each on 8 vCPUs (AMD EPYC, Intel Xeon).", "HSE06 single point, with a search for lower states, in our DFT code (72 atoms): 166 s on 8 vCPUs (Intel Xeon).", "DD-RSH-CAM single point, with a search for lower states, in our DFT code (72 atoms): 220 s on 8 vCPUs (AMD EPYC).", "HSE06 single point of a reference in our DFT code, 2 runs (2 to 12 atoms): 20 to 41 s each on 8 vCPUs (AMD EPYC).", "r²SCAN single point, with a search for lower states, in our DFT code, 3 runs (72 atoms): 46 to 183 s each on 8 vCPUs (AMD EPYC, Intel Xeon).", "r²SCAN single point of a reference in our DFT code, 2 runs (2 to 12 atoms): 4 to 8 s each on 8 vCPUs (AMD EPYC)."]}